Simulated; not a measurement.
{"material": "amorphous Sn₄₂Ga₂₉In₁₅Zn₁₄ oxide", "nominal_atomic_percent": {"Ga": 10.98, "In": 5.68, "O": 62.12, "Sn": 15.91, "Zn": 5.3}, "how_its_cells_were_made": "The learned potential PET-MAD-S 1.6 cooled 6 melts of about 100 atoms (starting temperature 3300 to 3700 K) at 73 to 81 K/ps, with its pressure corrected to DFT's, to 45% of their starting temperature, and then to 300 K in a few ps. VASP, in r²SCAN+rVV10 without spin, then relaxed each glass's atoms and volume at 0 K. Springs kept the hot anions from pairing. So fast a quench leaves more disorder than a real glass has, and the composition may really crystallise or unmix.", "cell": "Number 3 of 6. One cell's values scatter about the glass's.", "atoms_in_the_cell": {"Ga": 12, "In": 6, "O": 64, "Sn": 16, "Zn": 5}, "structure": {"method": "A learned potential's quench, last relaxed in r²SCAN+rVV10 by our DFT code.", "cubic_cell_side_angstrom": 10.859, "positions_angstrom": {"Ga": [[0.67, 4.25, 2.66], [6.17, 5.02, 9.8], [9.08, 3.07, 4.23], [2.92, 4.05, 8.13], [10.14, 7.42, 5.64], [3.15, 0.57, 8.33], [4.78, 6.51, 7.6], [7.87, 7.14, 8.08], [6.09, 9.73, 9.43], [6.75, 2.46, 1.09], [8.17, 3.35, 6.87], [6.09, 3.01, 4.81]], "In": [[6.98, 6.09, 5.11], [0.53, 10.84, 3.02], [9.12, 0.31, 8.37], [5.79, 2.0, 8.43], [3.85, 3.83, 0.04], [8.65, 5.18, 1.53]], "O": [[0.63, 0.38, 0.98], [7.5, 1.93, 4.13], [0.45, 8.14, 6.85], [9.73, 7.61, 3.91], [6.82, 8.69, 8.12], [2.57, 0.61, 6.54], [1.38, 5.84, 8.67], [10.66, 10.14, 4.91], [10.47, 2.03, 9.42], [4.88, 0.15, 8.94], [2.29, 0.89, 3.76], [8.53, 2.07, 0.57], [6.91, 4.01, 2.09], [5.37, 10.64, 6.09], [4.28, 7.23, 2.32], [9.23, 10.26, 2.5], [3.42, 5.48, 6.79], [5.48, 9.1, 0.19], [8.05, 4.36, 5.25], [7.91, 8.9, 0.75], [3.8, 1.58, 1.27], [6.53, 5.9, 8.15], [3.03, 5.94, 0.13], [5.65, 6.1, 0.42], [9.4, 7.04, 8.95], [2.02, 3.68, 9.98], [7.51, 0.01, 9.71], [0.07, 0.45, 7.44], [4.06, 7.66, 8.88], [7.48, 9.46, 4.22], [3.04, 9.34, 0.49], [1.86, 3.86, 4.06], [4.45, 4.81, 9.03], [6.44, 0.64, 1.39], [4.32, 9.91, 3.17], [2.15, 0.76, 9.86], [1.56, 3.67, 6.9], [10.78, 5.69, 5.9], [2.0, 6.73, 4.3], [1.39, 8.91, 2.6], [9.99, 10.03, 10.1], [9.21, 4.37, 8.02], [4.55, 2.04, 4.33], [9.77, 4.32, 3.06], [9.49, 7.05, 1.43], [2.03, 9.58, 8.43], [7.88, 4.82, 10.45], [8.3, 7.41, 6.25], [4.04, 4.11, 2.07], [10.07, 1.58, 3.6], [5.56, 7.43, 6.0], [7.14, 6.64, 3.02], [0.81, 7.84, 10.47], [1.08, 5.79, 1.83], [9.46, 2.3, 5.99], [1.47, 2.88, 1.73], [10.41, 4.41, 0.12], [5.47, 4.79, 4.35], [8.19, 10.55, 6.51], [3.76, 2.37, 8.23], [5.81, 3.06, 10.42], [2.78, 9.27, 5.26], [6.3, 3.01, 6.65], [7.92, 2.21, 8.48]], "Sn": [[4.56, 10.61, 1.28], [3.11, 2.55, 2.98], [1.03, 2.09, 10.8], [9.07, 3.38, 9.77], [4.15, 7.55, 0.12], [5.46, 5.51, 2.43], [6.7, 9.19, 6.1], [1.25, 9.84, 10.42], [1.14, 9.95, 6.46], [8.32, 8.34, 2.66], [3.82, 0.18, 4.95], [1.84, 5.22, 5.56], [3.02, 8.25, 3.53], [1.09, 5.76, 10.68], [8.45, 10.84, 0.66], [8.83, 0.3, 4.65]], "Zn": [[10.5, 5.74, 7.86], [0.32, 7.32, 2.65], [0.35, 2.25, 6.88], [1.99, 7.65, 8.4], [9.54, 8.06, 10.56]]}}, "density": {"method": "The volume that VASP's r²SCAN+rVV10 gave after the learned potential's quench.", "known_error": "It was 4% from the measured density (root mean square) in 45 oxide glasses and dense films.", "g_per_cm3": 6.19}, "thermal_conductivity": {"method": "Calculated by the harmonic theory of Allen and Feldman, in r²SCAN+rVV10 without spin, by our plane-wave PAW DFT code. That relaxed the cell's atoms again at its volume, to 0.003 eV/Å, and found its force constants by perturbation theory, at 500 eV and Γ. They were interpolated to 4×4×4 wavevectors, with the long-ranged forces of the Born charges. A mode's diffusivity sums its couplings to the others by the heat flux, and we gave that sum's delta function a Gaussian's standard deviation of 1 meV, which is four spacings of the lower half of the modes. The modes have Bose–Einstein statistics, and the structure is frozen at every temperature. Anharmonicity, the long free paths of sound waves, any electrons' heat and a film's interfaces are left out.", "known_error": "It usually reads low, and it failed its check on films. For about 55 bulk oxide glasses at room temperature, it gave a median 0.8 of the measured value, and 0.65 to 1.1 for eight in ten. About a quarter of those were measured as diffusivities, which we multiplied by our own heat capacities. For 19 oxide and nitride films the median was 0.8 too, but that range was 0.5 to 1.6, and it predicted the changes between one laboratory's films no better than assuming none. In–Zn and In–Ga–Zn oxides read 0.45 to 0.75, and no oxide of Hf or Zr could be checked. Other temperatures are nearly unchecked, and the cold values can be much lower still, as Si₃N₄'s was at 100 K.", "at_300_k_w_per_m_k": 0.819, "along_x_y_and_z_at_300_k_w_per_m_k": [0.812, 0.823, 0.823], "by_temperature_w_per_m_k": {"100 K": 0.447, "150 K": 0.597, "200 K": 0.699, "250 K": 0.77, "300 K": 0.819, "400 K": 0.88, "500 K": 0.913, "600 K": 0.932}}, "dielectric_response": {"method": "Perturbation theory in r²SCAN+rVV10 by our DFT code, on a shifted 2×2×2 mesh, with the ions' part from the harmonic modes at Γ. One soft mode can dominate that part in a cell.", "known_error": "These weren't themselves checked against measurements. In 356 oxide cells both constants were a median 2% above those of a method in VASP, whose static constant erred by about 25% against measured oxides. That one was 1.6 to 1.8 times too high for five of nine films with much La or Zr, and only 0.4 to 0.6 of the four highest measured constants, those of Nb₂O₅, SrTa₂O₆, LaLuO₃ and a bismuth borate.", "electronic_dielectric_constant": 4.12, "static_dielectric_constant": 14.5, "mean_born_charges_e": {"Ga": 3.02, "In": 3.3, "O": -2.06, "Sn": 4.07, "Zn": 2.15}}, "run_times": ["r²SCAN+rVV10 relaxation, perturbation theory with a field and Allen–Feldman sums in our DFT code (103 atoms): 644 s on 16 vCPUs (AMD EPYC)."]}